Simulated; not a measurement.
{"formula": "C14H40Si6", "space_group": "P-1", "property": "Bader charges", "method": {"name": "r²SCAN+rVV10, with Bader's analysis of the density", "program": "our DFT code", "known_error": "In our tests on over 100 crystals, our DFT code's and VASP's mean charges of an element differed by 0.01 e in the median, and by about 0.3 e at most, in perchlorates, where our DFT code's match a calculation with all the electrons."}, "notes": ["Sites are numbered by element in the order of the structure's list, and are given only where an element's atoms differ by 0.05 e or more.", "A Bader charge is not an oxidation state: in a salt it's usually smaller, and in an alloy it also counts how the atoms share the space.", "Our own script averages the atoms' charges, and gives any maximum of the density on a bond between two like atoms of a non-metal or metalloid to those atoms.", "The remaining notes are on the crystal's structure and ground state.", "In a crystal of molecules, the gap in r²SCAN+rVV10 was typically 35 to 45% narrower than by G₀W₀ in our tests."], "structure": {"cell": {"a": 8.38, "b": 8.236, "c": 9.02, "alpha": 103.08, "beta": 92.23, "gamma": 114.08}, "sites": [["Si", "2i", 0.078, 0.109, 0.4148], ["Si", "2i", 0.1029, 0.3147, 0.7642], ["Si", "2i", 0.3372, 0.1045, 0.6728], ["C", "2i", 0.0335, 0.3036, 0.3818], ["C", "2i", 0.0985, 0.291, 0.9665], ["C", "2i", 0.1257, 0.1213, 0.6267], ["C", "2i", 0.2586, 0.1046, 0.2995], ["C", "2i", 0.2825, 0.5486, 0.7759], ["C", "2i", 0.3678, 0.0612, 0.8651], ["C", "2i", 0.4611, 0.6849, 0.3344], ["H", "2i", 0.0023, 0.1559, 0.9729], ["H", "2i", 0.0078, 0.7205, 0.7405], ["H", "2i", 0.0647, 0.3957, 0.0375], ["H", "2i", 0.0675, 0.6747, 0.5551], ["H", "2i", 0.0681, 0.6827, 0.285], ["H", "2i", 0.1549, 0.4315, 0.4152], ["H", "2i", 0.2274, 0.3121, 0.0192], ["H", "2i", 0.2174, 0.0916, 0.1793], ["H", "2i", 0.2558, 0.6539, 0.8543], ["H", "2i", 0.2471, 0.9607, 0.8917], ["H", "2i", 0.2956, -0.0071, 0.3033], ["H", "2i", 0.294, 0.5819, 0.6652], ["H", "2i", 0.3365, 0.9446, 0.5549], ["H", "2i", 0.3537, 0.7231, 0.3648], ["H", "2i", 0.3771, 0.2347, 0.34], ["H", "2i", 0.4109, 0.5611, 0.8214], ["H", "2i", 0.4149, 0.1878, 0.9583], ["H", "2i", 0.4675, 0.0076, 0.8662], ["H", "2i", 0.4141, 0.5831, 0.2225], ["H", "2i", 0.4843, 0.6173, 0.4185]], "relaxed_in": "r²SCAN+rVV10", "starting_structure": "a measured one from the Crystallography Open Database"}, "values": {"mean_charges_e": {"Si": 2.88, "C": -1.08, "H": -0.05}, "charges_of_unlike_sites_e": {"C1": -0.81, "C2": -0.77, "C3": -2.88, "C4": -0.8, "C5": -0.77, "C6": -0.78, "C7": -0.77, "H1": 0.01, "H2": 0.02, "H3": 0.02, "H4": 0.03, "H5": -0.71, "H6": 0.02, "H7": 0.01, "H8": 0.02, "H9": 0.02, "H10": 0.01, "H11": 0.03, "H12": 0.02, "H13": -0.71, "H14": 0.03, "H15": 0.02, "H16": 0.01, "H17": 0.01, "H18": 0.03, "H19": 0.01, "H20": 0.01}, "mean_basin_volumes_Å3": {"Si": 4.8, "C": 14.7, "H": 7.5}}, "ground_state": {"method": "r²SCAN+rVV10", "program": "our DFT code", "energy_above_hull_meV_per_atom": 52, "magnetic_order": "none"}, "notes_on_the_results": {"notes": ["The basins leave out 2% of the cell, where the density is under 0.001 electrons per bohr³.", "The remaining notes are on the crystal's structure and ground state.", "Its volume ends 7% smaller than in the measured structure from which it began. The calculation leaves out thermal and zero-point expansion."]}, "run_times": {"this_property": ["Our DFT code, r²SCAN+rVV10 single point with Bader charges (60 atoms, 80 k-points): 26 s on 16 vCPUs (AMD EPYC)."]}}